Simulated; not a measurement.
{"formula": "Nb3B3C", "space_group": "Cmcm", "property": "optical response and colour of a metal", "method": {"name": "r²SCAN", "program": "dft", "known_error": "In our tests on 21 metals, its reflectance near 633 nm missed the measured one by 4 percentage points in the median, but by 19 to 28 in copper, TiN and AuAl₂, and in an earlier test by 38 in VN."}, "notes": ["The spectrum is that of independent particles, without local fields or spin–orbit coupling. The free electrons' damping isn't calculated, but taken as 0.1 eV. The transitions between bands are smeared by 0.1 eV, and their lifetimes, which would smooth peaks and dips, are left out.", "A reflectance is a flat surface's at normal incidence, and the colour is that of its mirror reflection in daylight. They and ε are means over polarisations. The film is free-standing and has that mean ε, and the sunlight is AM1.5G. The sphere is far smaller than the wavelength, and a value for a range is a mean over photon energy.", "The lowest plasmon is taken as the first energy at which ε₁ rises through zero with an ε₂ under 2, or under 5 if that zero is sharp. The strongest peak of energy loss can lie far higher. Over 8 eV ε₁ often grazes zero, so the plasmon can be many eV wide, and another zero could have counted. Its energy hasn't been tested against measurement."], "values": {"unscreened_plasma_energy_of_free_electrons_eV": 4.13, "least_unscreened_plasma_energy_over_polarisations_eV": 2.56, "polarisation_of_plasmon_and_onset": "along a", "lowest_plasmon_eV": 23.16, "interband_onset_eV": null, "reflectance_percent": {"450 nm": 57, "550 nm": 56, "633 nm": 58, "650 nm": 59}, "permittivity_at_633_nm": {"ε1": -0.45, "ε2": 27}, "interband_ε2": {"0.5 eV": 56, "0.75 eV": 50, "1 eV": 37, "1.25 eV": 31, "1.5 eV": 31, "2 eV": 26, "3 eV": 15, "5 eV": 11}, "plasmonic_quality_−ε1/ε2_at_633_nm": 0.02, "colour_CIELAB": {"L*": 80, "a*": 1, "b*": 0, "C*": 1}, "sunlight_absorbed_by_an_opaque_piece_percent": 40, "daylight_through_a_10_nm_film_percent": 17, "width_of_hyperbolic_range_eV": 0.0, "absorption_of_a_small_sphere_in_water_um2_per_um3": {"400 to 700 nm": 12, "700 to 1350 nm": 4.1}, "mean_interband_ε2_from_800_to_2500_nm": 40}, "structure": {"cell": {"a": 3.264, "b": 28.693, "c": 3.132}, "sites": [["Nb", "4c", 0, 0.0468, 0.25], ["Nb", "4c", 0, 0.7125, 0.25], ["Nb", "4c", 0, 0.862, 0.25], ["B", "4c", 0, 0.421, 0.25], ["B", "4c", 0, 0.4845, 0.25], ["B", "4c", 0, 0.6125, 0.25], ["C", "4c", 0, 0.7876, 0.25]], "relaxed_in": "r²SCAN", "starting_structure": "a measured one from the Crystallography Open Database"}, "ground_state": {"method": "r²SCAN", "program": "dft", "energy_above_hull_meV_per_atom": 0, "magnetic_order": "none"}, "notes_on_the_results": {"notes": ["The free electrons' plasma energy is 4.13 eV (4.7 along a, 2.6 along b and 4.7 along c). The plasmon is given for light polarised along a, where the crystal conducts best. That polarisation's ε₁ first rises through zero at 1.25 eV, but with an ε₂ of 27 that is too damped to count as a plasmon. The lowest zero that is sharp, or has little loss, is the plasmon at 23.16 eV.", "For light polarised along a, the ε₂ of the transitions between bands is already over 1 at 0.3 eV, the lowest energy that is looked at, so no onset is given. A clear window, in which it stays under 1 just above the plasmon, is looked for only where the plasmon lies under 5 eV.", "At 633 nm, by axis, ε is −1.0 + 29i along a, −2.3 + 32i along b and 2.0 + 20i along c. Depending on the polarisation, it reflects 60% along a, 62% along b and 52% along c, a contrast of 10 points.", "The absorption of a small sphere of it in water has no strong, clear peak between 0.5 and 5 eV, but rises to 45 μm² per μm³ by 5 eV. The sphere's plasmon needs ε₁ near −3.5 and a small ε₂.", "From 0.33 eV to 1.50 eV, ε₁ is negative for one polarisation and positive for another, and that is the widest of several such stretches. But to count as hyperbolic it has to be larger in size than ε₂ in both, and no such range is 0.05 eV wide. Within that stretch it comes nearest at 1.03 eV, where ε is −12 + 34i along a, 15 + 41i along b and −14 + 37i along c."]}, "run_times": {"this_property": ["r²SCAN single point with independent-particle optics (14 atoms, 400 k-points, 80 empty bands): 49 min on 4 vCPUs (Intel Xeon)."]}}